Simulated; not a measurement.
{"material": "amorphous Ta₉₂Nb₈ oxide", "family": "optical oxide films and glasses", "design": {"base": "Ta", "second": "Nb", "second_percent": 8, "third": null, "third_percent": 0, "fourth": null, "fourth_percent": 0}, "nominal_atomic_percent": {"Nb": 2.29, "O": 71.43, "Ta": 26.29}, "method": "The learned potential PET-MAD-S 1.6 cooled 6 melts of about 98 atoms (starting temperature 4200 to 4500 K) at 93 to 98 K/ps, with its pressure corrected to DFT's, to 45% of their starting temperature, and then to 300 K in a few ps. r²SCAN+rVV10 then relaxed each glass's atoms and volume at 0 K. Springs kept the hot anions from pairing. So fast a quench leaves more disorder than a real glass has, and the composition may really crystallise or unmix. VASP then calculated the cells in r²SCAN+rVV10 at one k-point, without spin. A cell counts as relaxed if no force is over 0.15 eV/Å. A learned potential proposes how the ions follow a strain or a field, and directions in which it slides are pinned. That can leave one cell's modulus a fifth too high. The moduli are Voigt's averages, an upper bound. Neighbours are counted within 1.32 times the cation's usual distance to its three nearest anions, and their means are over the cations. The mean bond length averages each kind of bond's median. The formation energy is from the elements' crystals and molecules, whose runs had their own cutoff and k-meshes, with no correction. The electrons' responses are plain r²SCAN's. The spectrum is of independent electrons on a finer mesh, with the empty bands raised by HSE06's shift. Tauc's line is fitted where α is 30,000 to 200,000 per cm, and no gap is given where it ends well below the cells' lowest transitions. The index is at 633 nm, from ε∞ in a finite field, with that spectrum's dispersion.", "check_against_measurements": {"summary": "Against measurements on dense films and bulk glasses of oxides and oxynitrides, this method's mean error, and its root-mean-square error in a change, were: density 1% low and 5% (45 cases); Young's modulus 18% low and 21% (29 cases); index 1% high and 3% (34 cases); dielectric constant κ 3% low and 37% (76 cases); Tauc gap 13% low and 23% (31 cases, and 1 with no value). Over amorphous materials of all sorts, they were 1% high and 2% for 50 bond lengths, and 1% high and 13% for 53 coordination numbers. No formation energy or thermal conductivity was compared.", "properties": {"density": {"bar": "met", "least_change_taken_as_resolved": "12%"}, "Young's modulus": {"bar": "missed, with an error in a change of 21% (23% among films), against a bar of 11% and 64% for predicting no change", "least_change_taken_as_resolved": "26%"}, "refractive index": {"bar": "missed, with an error in a change of 4.1% among films, against a bar of 3.5% and 19% for predicting no change", "least_change_taken_as_resolved": "7%"}, "dielectric constant κ": {"bar": "missed, with an error in a change of 37% (45% among films), against a bar of 15% and 90% for predicting no change", "least_change_taken_as_resolved": "57%"}, "Tauc gap": {"bar": "missed, with an error in a change of 23%, against a bar of 9% and 39% for predicting no change", "least_change_taken_as_resolved": "26%"}, "mean bond length": {"bar": "missed, with an error in a change of 2.7% among films, against a bar of 2% and 22% for predicting no change", "least_change_taken_as_resolved": "4%"}, "mean coordination number": {"bar": "missed, with an error in a change of 13% (15% among films), against a bar of 10% and 69% for predicting no change", "least_change_taken_as_resolved": "17%"}}}, "density_g_per_cm3": {"mean": 7.076, "standard_error": 0.096, "cells": 6}, "youngs_modulus_gpa": {"mean": 85.849, "standard_error": 5.276, "cells": 5}, "refractive_index": {"mean": 2.102, "standard_error": 0.008, "cells": 4}, "static_dielectric_constant": {"mean": 18.985, "standard_error": 0.495, "cells": 4}, "tauc_gap_ev": {"mean": 4.553, "standard_error": 0.041, "cells": 4}, "mean_coordination": {"mean": 5.643, "standard_error": 0.06, "cells": 6}, "mean_bond_length_angstrom": {"mean": 1.957, "standard_error": 0.005, "cells": 6}, "formation_energy_ev_per_atom": {"mean": -3.006, "standard_error": 0.005, "cells": 6}, "reuss_lower_bound_on_youngs_modulus_gpa": 66.348, "neighbours": {"Nb": {"O": {"number": 5.538, "median_distance_angstrom": 1.944}}, "O": {"Nb": {"number": 0.171, "median_distance_angstrom": 1.944}, "Ta": {"number": 2.086, "median_distance_angstrom": 1.958}}, "Ta": {"O": {"number": 5.652, "median_distance_angstrom": 1.958}}}, "spectrum": {"note": "Near and below the gap it includes the defect states that so fast a quench leaves.", "photon_energy_ev": [3.6, 4.1, 4.6, 5.1, 5.6, 6.1, 6.6, 7.1, 7.6], "epsilon_2": [0.0, 0.0, 0.084, 0.815, 2.846, 4.829, 5.611, 5.439, 5.126]}, "notes_on_the_results": {"remarks": ["Cell 2 gave no elastic constants. They came out unstable, which this method's noise can cause.", "HSE06's highest filled and lowest empty levels at Γ, which may be a defect's, lie 4.41, 4.42, 4.37, 4.50 eV apart in the cells. It puts the six levels on each side of the gap 1.06 eV further apart, on average, than r²SCAN does.", "Tauc's line is fitted to the cells' mean r²SCAN spectrum of independent electrons, raised by that much, where α is 30,000 to 200,000 cm⁻¹. α first reaches 10,000 cm⁻¹ at 4.65 eV and 100,000 cm⁻¹ at 5.20 eV.", "The cells' own indices are 2.122, 2.103, 2.083, 2.101, and those cells' mean density is 7.171 g/cm³."]}, "run_times": ["melt and quench on the learned potential PET-MAD-S 1.6 (with VASP's single points, to correct its pressure), 6 runs (98 atoms): 4,199 to 7,758 s each on 4 vCPUs (AMD EPYC, Intel Xeon).", "r²SCAN+rVV10 relaxation in VASP, 6 runs (98 atoms): 755 to 2,480 s each on 16 vCPUs (AMD EPYC, Intel Xeon).", "r²SCAN response to a field in VASP, 4 runs (98 atoms): 1,616 to 2,881 s each on 16 vCPUs (AMD EPYC, Intel Xeon).", "r²SCAN+rVV10 force constants in VASP, 4 runs (98 atoms): 518 to 1,054 s each on 16 vCPUs (AMD EPYC, Intel Xeon).", "r²SCAN+rVV10 elastic constants in VASP, 5 runs (98 atoms): 832 to 1,442 s each on 16 vCPUs (AMD EPYC, Intel Xeon).", "HSE06 levels in VASP, 4 runs (98 atoms): 259 to 355 s each on 16 vCPUs (AMD EPYC, Intel Xeon).", "r²SCAN optical spectrum in VASP, 4 runs (98 atoms): 523 to 1,082 s each on 16 vCPUs (AMD EPYC, Intel Xeon).", "r²SCAN+rVV10 elastic constants in VASP, with no result: 1,549 s on 16 vCPUs (AMD EPYC)."]}